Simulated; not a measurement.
{"subject": "Segregation of C in place of Si to the coincidence interface of C54 TiSi2(001) with N-terminated wurtzite AlN(000-1)", "series": ["Guests in place of Si at the coincidence interface of C54 TiSi2(001) with N-terminated wurtzite AlN(000-1), in which the guest changes", "C in place of Si at the interfaces of TiSi2 (C54), in which the other material or the faces that meet changes"], "method": "Plane-wave PAW r²SCAN, at a cutoff of 510 eV, with no spin–orbit coupling, zero-point energy or entropy. The periodic cell has 153 sites and one guest for every 0.79 nm² of the interface, 9.5 Å from its images. Its size is fixed, and its second interface, whose atoms are held, is 15.0 Å away across the TiSi2. The learned potential PET-MAD proposed forms at the interface from 76 starts. r²SCAN relaxed 8 of those forms, mostly the likeliest to be lowest. The perfect crystal, in a cell of 96 sites, was searched likewise. Throughout, the perfect crystal included, the guest replaces one Si atom. It may prefer another sort of site, which isn't compared here. A guest beside a vacancy wasn't tried, and a large one may lie lower there. Nor was it tried on the sites of the AlN or inside that, where it may lie lower. Relaxations ran to 0.015 eV/Å, looser than the program's default, on 6 k-points with a Gaussian smearing of 0.25 eV. Each energy is a single point on 28 k-points, at a smearing of 0.15 eV, with a search for lower electronic states, extrapolated to no smearing. In those the program solves a few k-points and interpolates to the rest, which isn't its default, and the search's trials take a coarser mesh. The other cells' meshes are about as dense. The other methods are such single points on r²SCAN's lowest structures, scaled to their own volume of TiSi2: PBEsol (480 eV, lengths × 0.996) and RPBE (480 eV, lengths × 1.0114). Neighbours are an element's atoms up to 1.25 times as far as its nearest. A segregation energy is a form's energy less that of the guest's lowest form in the perfect crystal, so a negative one means that the interface binds it. Whether the guest would dissolve or precipitate isn't tested.", "known_errors": "In our tests on 6 cases at interfaces, twice the area moved the lowest segregation energy by 0.04 eV on average (8% of the mean size, and at most 0.11 eV), and the change in the work of separation by 0.07 eV on average (8% of the mean size, and at most 0.18 eV). Harder searches on other potentials found a form over 0.05 eV lower, in the bulk or at the interface, in none of 20 random cases, and on the faces in 4 of 20. None of those tests had a compound wire or SiO2. ", "lab_check": "Too few measurements could be compared to pass or fail our segregation energies at interfaces. Against the only one, a loosely measured enthalpy at Al's interface with Al₂O₃, r²SCAN bound the guest too weakly, by 57% of the measured size.", "clean_interface": {"method": "r²SCAN", "surface_cells_of_wire_and_partner": [4, 9], "angle_between_their_shortest_lattice_vectors_deg": 0.1, "wire_strain_percent": 0, "partner_principal_strains_percent": [2.5, 1.9], "wire_thickness_A": 15.0, "partner_thickness_A": 10.2, "wire_atoms_in_a_full_layer": 12, "wire_atoms_added_at_the_interface": -3, "wires_outer_layers": [{"atoms": 9, "spacing_from_the_partners_first_layer_A": 1.87}], "pairs_across_the_interface": {"Si-Al": {"shortest_A": 2.66, "within_2.78_A": {"pairs_per_nm2": 6.4, "mean_A": 2.73}}, "Si-N": {"shortest_A": 1.81, "within_2.18_A": {"pairs_per_nm2": 7.6, "mean_A": 1.86}}, "Ti-Al": {"shortest_A": 2.98, "within_3.37_A": {"pairs_per_nm2": 11.4, "mean_A": 3.1}}, "Ti-N": {"shortest_A": 2.06, "within_2.77_A": {"pairs_per_nm2": 3.8, "mean_A": 2.1}}}, "work_of_separation_J_m2": 3.67, "parted_face": "The faces keep the interface's own arrangement or number of atoms, so they aren't both perfect.", "work_of_adhesion_against_a_perfect_face_J_m2": 3.33, "work_of_parting_one_layer_within_the_wire_J_m2": 2.98, "found_by": "learned potentials' searches over translations and the number of the wire's formula units, with the lowest forms relaxed in r²SCAN. The orientation and termination were chosen, and the interface was kept sharp.", "antisites": "Unlike atoms of the wire have changed places beside the clean interface, so some may lie on the other element's sites. Sites here are named by their atoms in the clean cell. So a guest or vacancy in such an atom's place is really on the other sublattice, and its binding includes that antisite's removal, while the other element in its place restores the crystal's order."}, "doubts": ["Some of these results are doubtful; see the notes after them."], "in_the_perfect_crystal": [{"form": "off its site, with one Si site left empty 1.7 Å away", "r²SCAN": {"site_without_the_guest": {"neighbours": "5 Si at a mean 2.66 Å and 5 Ti at a mean 2.67 Å", "Voronoi_volume_A3": 13.9}, "guest_off_that_site_A": 1.73, "guest_to_neighbours_A": {"Si": [1.92, 1.92, 1.93], "Ti": [2.47, 2.55, 2.57, 2.61]}, "guest_Voronoi_volume_A3": 11.7, "largest_move_of_the_host_A": 0.23, "guest_Bader_charge_e": -2.54}}], "at_the_interface": [{"form": "in place of Si, 1.6 Å from the plane", "such_places_per_nm2": 1.27, "note": "The guest has parted from the site that it emptied or the atom that it pushed out, so this is two defects.", "r²SCAN": {"site_without_the_guest": {"neighbours": "5 Ti at a mean 2.65 Å and 5 Si at a mean 2.73 Å", "Voronoi_volume_A3": 14.2}, "guest_off_that_site_A": 4.56, "guest_to_neighbours_A": {"Si": [1.83, 1.9, 1.98], "Ti": [2.15, 2.2]}, "guest_Voronoi_volume_A3": 11.1, "largest_move_of_the_host_A": 1.4, "guest_Bader_charge_e": -2.65, "segregation_energy_eV": -2.23}}, {"form": "in place of Si, 3.0 Å from the plane", "such_places_per_nm2": 1.27, "r²SCAN": {"site_without_the_guest": {"neighbours": "5 Ti at a mean 2.65 Å and 6 Si at a mean 2.79 Å", "Voronoi_volume_A3": 14.2}, "guest_off_that_site_A": 1.23, "guest_to_neighbours_A": {"Si": [1.94], "Ti": [2.07, 2.23, 2.35, 2.4]}, "guest_Voronoi_volume_A3": 11.1, "largest_move_of_the_host_A": 0.99, "guest_Bader_charge_e": -1.93, "segregation_energy_eV": -2.05}}, {"form": "off its site, 2.0 Å from the plane, with one Si site left empty 3.1 Å away", "such_places_per_nm2": 1.27, "r²SCAN": {"site_without_the_guest": {"neighbours": "1 N at a mean 1.82 Å, 2 Ti at a mean 2.51 Å and 2 Si at a mean 2.67 Å", "Voronoi_volume_A3": 15.7}, "guest_off_that_site_A": 3.12, "guest_to_neighbours_A": {"Si": [1.83, 1.86, 1.87], "Ti": [2.3, 2.86]}, "guest_Voronoi_volume_A3": 13.2, "largest_move_of_the_host_A": 0.62, "guest_Bader_charge_e": -2.63, "segregation_energy_eV": -1.99}}, {"form": "off its site, 2.0 Å from the plane, with one Si site left empty 3.1 Å away", "such_places_per_nm2": 1.27, "r²SCAN": {"site_without_the_guest": {"neighbours": "1 N at a mean 1.81 Å, 3 Ti at a mean 2.64 Å and 2 Si at a mean 2.73 Å", "Voronoi_volume_A3": 15.4}, "guest_off_that_site_A": 3.1, "guest_to_neighbours_A": {"Si": [1.83, 1.87, 1.87], "Ti": [2.34, 2.83]}, "guest_Voronoi_volume_A3": 13.1, "largest_move_of_the_host_A": 0.58, "guest_Bader_charge_e": -2.64, "segregation_energy_eV": -1.98}}, {"form": "off its site, 2.0 Å from the plane, with one Si site left empty 2.9 Å away", "such_places_per_nm2": 1.27, "r²SCAN": {"site_without_the_guest": {"neighbours": "1 N at a mean 1.90 Å, 2 Si at a mean 2.52 Å and 3 Ti at a mean 2.70 Å", "Voronoi_volume_A3": 16.4}, "guest_off_that_site_A": 2.92, "guest_to_neighbours_A": {"Si": [1.85, 1.87, 1.88], "Ti": [2.35, 2.7]}, "guest_Voronoi_volume_A3": 13.0, "largest_move_of_the_host_A": 0.52, "guest_Bader_charge_e": -2.6, "segregation_energy_eV": -1.83}}, {"form": "off its site, 2.1 Å from the plane, with one Si site (the roomiest) left empty 2.9 Å away", "such_places_per_nm2": 1.27, "r²SCAN": {"site_without_the_guest": {"neighbours": "1 N at a mean 1.90 Å, 2 Si at a mean 2.52 Å and 4 Ti at a mean 2.83 Å", "Voronoi_volume_A3": 16.5}, "guest_off_that_site_A": 2.92, "guest_to_neighbours_A": {"Si": [1.85, 1.87, 1.88], "Ti": [2.33, 2.76]}, "guest_Voronoi_volume_A3": 13.1, "largest_move_of_the_host_A": 0.47, "guest_Bader_charge_e": -2.6, "segregation_energy_eV": -1.8}}, {"form": "in place of Si, 3.4 Å from the plane", "such_places_per_nm2": 1.27, "r²SCAN": {"site_without_the_guest": {"neighbours": "5 Ti at a mean 2.65 Å and 5 Si at a mean 2.73 Å", "Voronoi_volume_A3": 14.2}, "guest_off_that_site_A": 0.71, "guest_to_neighbours_A": {"Si": [1.93, 2.28, 2.38], "Ti": [2.05, 2.21, 2.41]}, "guest_Voronoi_volume_A3": 11.4, "largest_move_of_the_host_A": 0.52, "guest_Bader_charge_e": -1.96, "segregation_energy_eV": -1.61}}, {"form": "in place of Si, 3.4 Å from the plane (the tightest site)", "such_places_per_nm2": 1.27, "r²SCAN": {"site_without_the_guest": {"neighbours": "5 Si at a mean 2.70 Å and 6 Ti at a mean 2.65 Å", "Voronoi_volume_A3": 13.6}, "guest_off_that_site_A": 0.82, "guest_to_neighbours_A": {"Si": [2.02, 2.22], "Ti": [2.19, 2.29, 2.37, 2.43]}, "guest_Voronoi_volume_A3": 11.8, "largest_move_of_the_host_A": 0.74, "guest_Bader_charge_e": -1.81, "segregation_energy_eV": -0.78}}], "lowest_form": {"segregation_energy_eV": {"r²SCAN": -2.05, "PBEsol": -2.03, "RPBE": -1.91}, "agreement": "The methods agree on the sign. In r²SCAN, PBEsol and RPBE the interface binds the guest. They span 0.14 eV, or 7% of the largest."}, "cohesion": {"method": "The cell is parted between its two materials by 13 Å of vacuum, with a dipole correction, and relaxed. The change in the work of separation is the guest's energy on the faces less that in its lowest form at the interface (Rice and Wang's measure), so a positive one strengthens it and a negative one embrittles it. This is ideal brittle parting, with no plasticity, and it matters only as far as the guest gathers there. r²SCAN relaxed 4 of the potential's forms on the faces. The two materials stay joined at the cell's second interface.", "lab_check": "This sort missed its lab check, of the sign of a guest's effect on adhesion. With the guest in the lowest form that counted on either face, r²SCAN (in some cases r²SCAN+rVV10) had the right sign in 12 of 13 cases where it lowers a measured adhesion, and in 6 of 11 where it raises one (3 of 11 before we found values on oxides' faces unsound, and stopped counting them). With the guest kept on the wire's face those were 9 of 13 and 9 of 11. Most of the measurements are loose, and a bare face can be far more reactive than a real one.", "doubts": ["Some of these results are doubtful; see the notes after them."], "with_the_guest_on_the_face_of_the_wire": {"form": "in place of Si, 0.6 Å beneath the outermost plane of the face of TiSi2, though open to the vacuum", "r²SCAN": {"site_without_the_guest": {"neighbours": "2 Si at a mean 2.46 Å and 3 Ti at a mean 2.64 Å"}, "guest_off_that_site_A": 0.91, "guest_to_neighbours_A": {"Si": [1.87], "Ti": [2.04, 2.04, 2.16]}, "largest_move_of_the_host_A": 0.66, "guest_Bader_charge_e": -1.96, "change_in_work_function_eV": -0.13, "segregation_energy_eV": -2.52}, "change_in_work_of_separation_eV_per_guest": {"r²SCAN": -0.47, "PBEsol": -0.81, "RPBE": -0.7}, "at_this_coverage": {"r²SCAN": {"J_m2": -0.1, "percent_of_the_clean_work": -2.6}}, "agreement": "The methods agree on the sign. In r²SCAN, PBEsol and RPBE it lowers the work of this parting, which may not be the easiest. They span 0.34 eV, or 42% of the largest."}, "with_the_guest_on_the_face_of_the_other_material": "No form there counted, so there's no value, though that parting may be the easier one.", "notes_on_the_results": {"doubts": ["In r²SCAN, PBEsol and RPBE, on the faces, the cell without the guest is magnetic, and the guest can change its moments.", "The clean TiSi2 parts more easily within itself, so this isn't where the joint would break, and its own atoms may also gain by staying on the other face.", "So its faces are metastable, and the value of a guest that disturbs them is unsure by up to about 1.1 eV."]}}, "structure": {"about": "The lowest form at the interface, relaxed in r²SCAN, in Å, from the guest outwards. The interface is normal to z.", "cell": [[9.515, 0.0, 0.0], [4.715, 8.265, 0.0], [1.303, 1.547, 25.13]], "atoms": "C 0.00 0.00 0.00; Si 1.59 -0.96 0.57; Ti 0.15 0.07 -2.06; Ti -1.02 -1.99 -0.03; Ti 1.28 1.97 0.02; Ti -1.61 0.79 1.59; Si 0.94 0.73 2.19; Si -0.22 -1.39 2.21; Si -1.12 2.60 -0.41; Si -3.19 -0.52 -0.19; Si -2.23 -1.36 -2.26; Si 0.24 -2.64 -2.22; Si -2.35 1.45 -2.27; Si 2.50 -1.34 -2.19; Si 0.28 2.82 -2.28; Si 2.56 1.46 -2.20; Si 1.27 -3.47 0.00; Si 3.68 0.87 -0.01; Ti -0.07 3.64 1.88; Ti -3.54 2.13 -0.07; N 1.46 0.79 3.92; N -1.73 0.81 3.92; N -0.11 -1.93 3.93; Ti -3.39 -2.02 1.91; Al -0.18 -0.07 4.50; Si 0.16 -1.32 -4.34; Si 0.21 1.43 -4.33; Si 3.30 -2.52 2.15; Si -4.37 0.42 1.91; Ti -2.18 0.06 -4.37; Si -2.71 3.52 2.05; Si -3.51 -3.48 -0.18; Si 2.52 3.89 1.96; Si 3.70 3.43 -0.04; Ti 2.58 0.06 -4.35; Ti -2.18 -4.07 -2.23; Ti -4.63 0.09 -2.22; N -0.08 3.50 3.97; N 3.04 -2.02 3.87; Al 3.06 -0.15 4.35; Al 1.49 2.63 4.44; Al -1.68 2.60 4.41; Al -3.27 -0.14 4.37; Al 1.45 -2.90 4.43; N -3.27 -1.98 3.96; Al -1.71 -2.90 4.42; Si -2.14 -2.68 -4.38; Si -2.24 2.83 -4.34; Si 2.61 -2.66 -4.33; Si -4.57 -2.69 -2.23; Si 2.52 2.79 -4.36; Ti -5.62 -1.73 -0.09; Ti 0.20 -4.05 -4.38; N 4.62 0.76 3.71; N 3.05 3.55 3.74; Si 4.83 2.82 -2.24; N -0.14 -0.13 6.37; Si -4.59 -1.31 -4.36; Si -0.94 -0.63 -6.52; Si 1.36 0.71 -6.46; Si 4.98 1.47 -4.37; Al 4.62 2.60 4.28; Ti -1.00 2.13 -6.46; Ti 1.41 -2.00 -6.50; N 3.05 -0.15 6.27; N 1.47 2.62 6.33; Al 1.47 0.79 6.87; N -1.73 2.63 6.33; N 1.46 -2.90 6.32; Al -1.75 0.80 6.86; N -3.32 -0.14 6.31; Al -0.14 -1.98 6.88; N -1.70 -2.92 6.32; Al -4.82 -2.94 4.44; Si -3.41 0.76 -6.50; Si -1.01 -3.37 -6.54; Ti -4.55 -4.06 -4.36; Si 1.40 3.56 -6.45; Si 3.81 -0.60 -6.49; Ti -3.36 -1.98 -6.49; Al -0.14 3.53 6.89; Al 3.06 -1.99 6.86; Ti 3.75 2.15 -6.49; Al -3.30 -1.98 6.87; N 6.22 3.55 3.80; N 4.60 2.61 6.23; Al 4.62 0.79 6.85; Al 3.04 3.53 6.91; Ti -6.97 -4.08 -2.18; N -4.88 -2.90 6.34; Si -1.00 0.75 -8.61; Si 1.47 -0.60 -8.65; Ti 1.41 2.14 -8.51; N 1.45 0.80 8.76; N -1.75 0.79 8.75; N -0.15 -1.99 8.77; Ti -0.95 -1.99 -8.76; Al -0.16 -0.13 9.26; Si -3.29 -0.59 -8.64; Si -5.78 -3.38 -6.49; Si -0.97 3.53 -8.60; Si 3.74 0.75 -8.62; Si 1.37 -3.38 -8.70; N 3.05 -1.98 8.76; N -0.15 3.54 8.82; Ti -3.36 2.14 -8.66; N -3.30 -1.98 8.81; Si 6.17 3.56 -6.52; Al 3.03 -0.14 9.28; Si -3.34 -3.39 -8.60; Al 1.45 -2.90 9.28; Al -1.76 2.61 9.33; Al 1.43 2.61 9.41; Al 6.18 3.52 6.86; Al -3.32 -0.13 9.32; N 4.61 0.79 8.75; N 3.01 3.54 8.82; Al -1.72 -2.89 9.40; Si 3.84 3.54 -8.65; Ti -5.71 -1.99 -8.65; Ti 0.23 0.15 -10.74; Al 4.59 2.61 9.37; Al -4.89 -2.89 9.39; Si 0.29 2.83 -10.61; Si -1.99 1.56 -10.75; Si 2.51 1.54 -10.72; N -0.18 -0.13 11.13; Si -2.32 -1.25 -10.86; Si 2.69 -1.23 -10.86; N 6.17 3.52 8.76; Si 0.21 -2.62 -11.15; N 3.01 -0.14 11.15; N 1.43 -2.91 11.15; Ti -4.53 0.11 -10.72; Ti -2.15 -4.05 -10.73; N -1.78 2.60 11.24; N -3.34 -0.13 11.22; N 1.40 2.59 11.37; N -1.73 -2.88 11.35; Al 1.42 0.66 11.78; Al -1.72 0.76 11.76; Al -0.06 -1.92 11.78; Si -4.50 -2.79 -10.75; Si 4.91 2.76 -10.86; Al 2.94 -1.93 11.80; Al -0.22 3.52 11.91; N 4.58 2.60 11.28; Al -3.32 -1.92 11.89; Al 4.58 0.75 11.80; N -4.92 -2.89 11.36; Al 3.02 3.53 11.94; Ti -6.82 -4.06 -10.78; Al 6.17 3.56 11.81"}, "notes_on_the_results": {"doubts": ["A form at the interface that relaxed about 0.2 eV lower isn't counted, since in it the guest and another defect lie apart."]}, "run_times": ["relaxations with the learned potential PET-MAD, which propose the guest's sites, 3 runs (96 to 153 atoms): 109 to 402 s each on 16 vCPUs (AMD EPYC, Intel Xeon).", "r²SCAN relaxation, 22 runs (96 to 153 atoms): 71 to 1,152 s each on 8 vCPUs (AMD EPYC, AMD EPYC 9755, Intel Xeon).", "r²SCAN single point, with a search for lower electronic states, in the DFT code, 2 runs (96 atoms): 318 to 498 s each on 8 vCPUs (AMD EPYC, Intel Xeon).", "PBEsol stresses of the perfect crystal, for its lattice, in the DFT code (6 atoms): 76 s on 16 vCPUs (AMD EPYC).", "PBEsol single point, with a search for lower electronic states, in the DFT code, 2 runs (96 atoms): 167 to 182 s each on 8 vCPUs (AMD EPYC).", "RPBE stresses of the perfect crystal, for its lattice, in the DFT code (6 atoms): 59 s on 16 vCPUs (AMD EPYC).", "RPBE single point, with a search for lower electronic states, in the DFT code, 2 runs (96 atoms): 148 to 241 s each on 8 vCPUs (AMD EPYC).", "r²SCAN single point, with a search for lower electronic states, in the DFT code, 4 runs (153 atoms): 48 to 174 s each on one H100.", "r²SCAN single point, with a search for lower electronic states, in the DFT code, 8 runs (153 atoms): 493 to 800 s each on 16 vCPUs (AMD EPYC, AMD EPYC 9755, Intel Xeon).", "PBEsol single point, with a search for lower electronic states, in the DFT code (153 atoms): 446 s on 16 vCPUs (AMD EPYC 9755).", "PBEsol single point, with a search for lower electronic states, in the DFT code, 4 runs (153 atoms): 33 to 106 s each on one H100.", "RPBE single point, with a search for lower electronic states, in the DFT code (153 atoms): 396 s on 16 vCPUs (Intel Xeon).", "RPBE single point, with a search for lower electronic states, in the DFT code, 4 runs (153 atoms): 29 to 91 s each on one H100.", "r²SCAN relaxation (153 atoms): 38 s on one H100.", "r²SCAN relaxation, 7 runs (153 atoms): 919 to 2,528 s each on 16 vCPUs (AMD EPYC, AMD EPYC 9755, Intel Xeon)."]}